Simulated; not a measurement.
{"material": "amorphous SiO₂/largely crystalline HfO₂ with an oxide layer of 75% Th and 25% Ba", "family": "dipole layers between amorphous silica and largely crystalline hafnia", "design": {"dopant": "Th", "codopant": "Ba", "share": 25}, "added_cations_1e14_per_cm2": {"Ba": 1.81, "Th": 5.44}, "method": "Learned potentials made this structure. NEP89 quenched the two films, and PET-MAD relaxed them, and then, with every mass set to 25 u, melted the middle of the stack at 5000 K, held it at 3200 K for 4.5 ps, cooled it to 1400 K in 9 ps and then to 100 K, and relaxed it. r²SCAN at 500 eV (PAW, Γ point, dipole correction) then relaxed it for up to 12 steps, towards 0.12 eV/Å. Atoms tagged 0 stayed where the potentials put them, and those tagged 2 moved as one body. The undoped stacks' and crystalline oxides' values were calculated beforehand in the DFT code, with the same PAW files. A threshold shift is the vacuum step of a blank, which is the same stack with a layer of HfO₂, less this stack's.", "check_against_measurements": "This method missed its check: for six elements, differences between mean shifts were 0.32 V off, where 0.25 was allowed and predicting no change gives 0.44. That supports a large change's direction, and not its size. The other quantities are unchecked. No measured shift was compared for Ba. No measured shift was compared for Th.", "limits": "There is no silicon channel, gate metal or fixed charge, and the layer was put at the interface by hand. The potentials have no explicit long-range electrostatics. PET-MAD's energies favour large dipoles more than r²SCAN's do, so it probably exaggerates differences between layers. The slab's free faces can set its gap. The melt's height is fixed by an assumed volume for each oxide, which the added thickness mostly repeats.", "note": "This is one small glass. Its step scatters from glass to glass by 0.6 to 1.2 V, depending on the layer, so only the mean of many is a prediction. A state's shares are as the DFT code divides it among the atoms, and another division would give other shares.", "zero_of_the_shifts": "The blank only adds HfO₂ to HfO₂, which should shift nothing, yet its vacuum step lies 0.26 ± 0.05 V from that of the stack with no layer, for an unknown cause. So the zero of these shifts is unsure by about that much, and those from the blank were mostly more negative than the measured ones.", "threshold_shift_of_all_cells_V": {"mean": -0.793, "standard_error": 0.072, "cells": 128, "mean_from_the_stack_with_no_layer": -0.529}, "r2SCAN": {"vacuum_step_hafnia_less_silica_eV": -1.324, "slab_gap_eV": 4.036, "highest_filled_state_shares": {"Si": 0.01, "O": 0.94, "Hf": 0.03, "Ba": 0.0, "Th": 0.02}, "lowest_empty_state_shares": {"Si": 0.0, "O": 0.37, "Hf": 0.62, "Ba": 0.0, "Th": 0.01}, "threshold_shift_V": -0.608, "largest_force_left_eV_per_angstrom": 0.876, "dopants": {"Ba": {"effective_coordination_number": 6.76, "oxygen_bond_angstrom": 2.816, "share_of_its_oxygens_on_Si": 0.27, "share_of_its_oxygens_on_Hf": 0.8}, "Th": {"effective_coordination_number": 5.71, "oxygen_bond_angstrom": 2.351, "share_of_its_oxygens_on_Si": 0.38, "share_of_its_oxygens_on_Hf": 0.66}}, "Si_O_Si_bridges": 41, "oxygens_on_one_Si": 14, "O_O_bonds": 0}, "structure_from_the_learned_potentials": {"cell_angstrom": [10.5, 10.5, 30.0], "elements": "Si O O O O Si Si O O O Si O Si O O Si Si O Si Si O O O O O O O Si O O Si O O O O O O O Si O Si Si O O Si O Si O O O O Si O O O O Si O O O Si O O Si O O Si O O Si Si Si O Hf Hf O O O O O O O O Hf O Hf O O O O O Hf O Hf O Hf O O O O O Hf Hf O O Hf Hf O O O O O Hf Hf O O O O Hf Hf O O O O Hf Hf O O O O Hf Hf O O Hf Hf O Hf Hf O O O Hf O Ba O O Th O Ba O O O O O O Th O Th O Th O O Th Th O", "tags": "0000010110110111001010101011001011000011011001010110110111100001101001002212221211111122212121211221211122121112221111221221121112222221122122111111111111111111111111", "positions_angstrom": [[2.89, 8.423, 5.91], [7.888, 6.806, 6.258], [8.286, 2.009, 7.236], [9.665, 8.575, 5.762], [4.387, 8.602, 5.334], [9.377, 2.005, 12.631], [6.776, 9.222, 8.791], [4.211, 3.275, 9.982], [6.577, 3.83, 15.442], [8.072, 8.752, 7.927], [0.235, 10.067, 17.419], [10.422, 5.39, 10.866], [1.938, 3.24, 6.976], [7.44, 10.484, 9.574], [5.905, 4.727, 12.44], [9.226, 6.136, 10.009], [1.843, 8.073, 8.451], [3.144, 2.26, 6.497], [0.397, 8.53, 10.774], [1.388, 6.0, 6.451], [6.2, 1.854, 10.724], [4.971, 0.527, 5.744], [2.211, 5.929, 12.64], [1.742, 9.541, 5.552], [7.77, 5.944, 10.75], [8.966, 5.626, 8.446], [9.68, 7.705, 10.038], [6.903, 5.999, 12.138], [0.643, 9.047, 7.909], [0.4, 2.81, 6.672], [0.445, 1.132, 10.22], [2.182, 4.626, 6.214], [3.277, 8.838, 14.246], [7.216, 0.953, 15.256], [7.006, 9.18, 5.499], [5.868, 2.868, 6.189], [1.496, 6.551, 7.983], [10.315, 5.756, 6.154], [3.632, 10.095, 13.25], [5.921, 8.36, 9.881], [8.16, 8.385, 6.333], [7.122, 0.52, 11.054], [0.4, 4.144, 13.204], [10.125, 0.452, 6.282], [8.85, 5.644, 6.822], [2.041, 1.514, 10.173], [0.329, 9.528, 6.372], [1.841, 8.201, 10.03], [4.987, 1.571, 8.248], [10.213, 2.178, 11.231], [2.343, 0.563, 13.24], [9.874, 1.693, 7.253], [0.159, 10.126, 10.691], [6.509, 9.784, 11.908], [2.157, 7.042, 5.474], [4.049, 9.299, 11.823], [5.47, 8.633, 11.428], [2.099, 3.936, 11.179], [0.547, 8.047, 12.26], [5.635, 9.435, 7.664], [4.702, 1.822, 6.655], [6.578, 3.609, 8.55], [3.113, 8.473, 7.526], [1.074, 4.932, 11.961], [9.598, 9.022, 14.324], [1.97, 3.516, 8.561], [2.598, 3.033, 9.964], [10.328, 1.296, 8.738], [8.047, 4.34, 6.358], [5.552, 2.597, 9.385], [7.188, 3.207, 7.08], [5.518, 9.542, 6.051], [3.508, 2.159, 22.838], [0.007, 0.689, 24.231], [1.655, 7.476, 19.362], [7.003, 2.158, 22.843], [5.252, 4.646, 24.608], [5.258, 7.087, 24.659], [1.269, 9.458, 16.382], [5.259, 9.896, 24.604], [6.806, 8.966, 18.891], [9.155, 9.955, 17.003], [10.296, 6.477, 19.537], [3.626, 10.11, 20.514], [8.677, 0.724, 20.096], [0.174, 4.694, 20.433], [0.004, 4.686, 22.651], [0.002, 7.41, 22.846], [0.012, 9.938, 22.647], [5.318, 8.721, 21.07], [1.76, 9.893, 24.602], [0.803, 5.116, 16.914], [3.505, 4.687, 22.652], [3.534, 4.352, 20.552], [0.005, 2.161, 22.845], [6.805, 4.597, 20.324], [1.65, 8.964, 20.962], [3.506, 7.408, 22.848], [8.753, 4.646, 24.607], [1.72, 3.412, 21.034], [7.01, 7.406, 22.84], [2.112, 2.287, 18.141], [4.048, 5.244, 13.245], [4.958, 5.807, 20.4], [1.76, 1.834, 24.655], [3.508, 0.688, 24.229], [8.12, 9.664, 15.323], [8.751, 7.09, 24.666], [3.856, 3.383, 13.83], [3.574, 3.631, 18.687], [8.776, 3.924, 20.705], [3.512, 9.932, 22.648], [7.006, 5.94, 24.235], [8.754, 3.276, 23.133], [3.553, 8.569, 19.133], [9.14, 5.597, 17.033], [4.333, 5.927, 14.973], [6.506, 3.978, 18.495], [7.004, 0.691, 24.234], [8.755, 8.526, 23.131], [2.114, 5.884, 20.42], [1.753, 4.642, 24.607], [8.759, 9.899, 24.599], [7.282, 6.47, 19.6], [6.963, 10.142, 20.507], [1.755, 8.524, 23.131], [8.82, 8.789, 20.982], [2.532, 0.925, 19.563], [7.926, 6.262, 13.337], [5.253, 1.839, 24.661], [5.254, 3.278, 23.133], [5.258, 8.524, 23.132], [1.749, 7.085, 24.661], [7.006, 9.936, 22.65], [0.001, 5.938, 24.236], [5.424, 7.45, 19.411], [2.741, 1.444, 16.475], [1.756, 3.276, 23.131], [3.502, 5.938, 24.238], [5.317, 0.62, 20.139], [8.753, 1.839, 24.66], [7.007, 4.684, 22.652], [10.223, 10.05, 20.576], [5.281, 3.392, 21.066], [4.118, 9.428, 16.549], [7.358, 8.118, 16.216], [0.374, 6.14, 15.159], [1.702, 2.363, 14.583], [8.208, 0.938, 12.146], [8.56, 2.453, 17.757], [0.173, 9.055, 18.78], [0.382, 1.063, 17.987], [5.063, 6.72, 17.609], [10.26, 1.448, 13.831], [0.586, 3.821, 18.605], [10.353, 3.451, 15.862], [8.557, 7.483, 18.058], [5.686, 7.176, 12.136], [8.986, 4.856, 14.673], [8.345, 3.174, 13.149], [6.168, 2.349, 13.86], [2.405, 4.05, 16.377], [4.871, 0.449, 13.871], [1.076, 8.118, 14.345], [4.822, 4.698, 16.827], [1.821, 6.738, 17.555]]}, "structure_after_r2SCAN": {"cell_angstrom": [10.5, 10.5, 30.0], "elements": "Si O O O O Si Si O O O Si O Si O O Si Si O Si Si O O O O O O O Si O O Si O O O O O O O Si O Si Si O O Si O Si O O O O Si O O O O Si O O O Si O O Si O O Si O O Si Si Si O Hf Hf O O O O O O O O Hf O Hf O O O O O Hf O Hf O Hf O O O O O Hf Hf O O Hf Hf O O O O O Hf Hf O O O O Hf Hf O O O O Hf Hf O O O O Hf Hf O O Hf Hf O Hf Hf O O O Hf O Ba O O Th O Ba O O O O O O Th O Th O Th O O Th Th O", "tags": "0000010110110111001010101011001011000011011001010110110111100001101001002212221211111122212121211221211122121112221111221221121112222221122122111111111111111111111111", "positions_angstrom": [[2.89, 8.423, 5.91], [7.888, 6.806, 6.258], [8.286, 2.009, 7.236], [9.665, 8.575, 5.762], [4.387, 8.602, 5.334], [9.288, 2.15, 12.599], [6.776, 9.222, 8.791], [4.198, 3.226, 10.004], [6.569, 4.384, 15.158], [8.072, 8.752, 7.927], [0.233, 10.952, 16.969], [10.242, 5.309, 10.882], [1.938, 3.24, 6.976], [7.444, 10.462, 9.627], [5.793, 4.865, 12.184], [9.169, 6.178, 9.991], [1.843, 8.073, 8.451], [3.144, 2.26, 6.497], [0.465, 8.539, 10.852], [1.388, 6.0, 6.451], [6.23, 1.867, 10.72], [4.971, 0.527, 5.744], [2.132, 5.987, 12.267], [1.742, 9.541, 5.552], [7.632, 6.096, 10.58], [8.966, 5.626, 8.446], [9.736, 7.693, 10.137], [6.713, 6.192, 11.92], [0.643, 9.047, 7.909], [0.4, 2.81, 6.672], [0.437, 1.102, 10.216], [2.182, 4.626, 6.214], [3.436, 9.328, 14.106], [6.983, 1.48, 15.08], [7.006, 9.18, 5.499], [5.868, 2.868, 6.189], [1.496, 6.551, 7.983], [10.315, 5.756, 6.154], [3.58, 10.5, 12.982], [5.856, 8.4, 9.844], [8.16, 8.385, 6.333], [7.096, 0.5, 11.108], [0.444, 4.108, 13.128], [10.125, 0.452, 6.282], [8.85, 5.644, 6.822], [2.042, 1.437, 10.127], [0.329, 9.528, 6.372], [1.864, 8.201, 10.026], [4.987, 1.571, 8.248], [10.173, 2.13, 11.23], [2.265, 0.948, 13.054], [9.874, 1.693, 7.253], [0.122, 10.109, 10.665], [6.455, 9.745, 11.912], [2.157, 7.042, 5.474], [3.941, 9.613, 11.577], [5.296, 8.762, 11.332], [1.99, 3.828, 11.1], [0.735, 8.244, 12.36], [5.635, 9.435, 7.664], [4.702, 1.822, 6.655], [6.578, 3.609, 8.55], [3.113, 8.473, 7.526], [1.02, 4.887, 11.832], [9.724, 9.098, 14.37], [1.97, 3.516, 8.561], [2.588, 2.957, 9.933], [10.328, 1.296, 8.738], [8.047, 4.34, 6.358], [5.554, 2.596, 9.383], [7.188, 3.207, 7.08], [5.518, 9.542, 6.051], [3.549, 2.994, 22.426], [0.048, 1.524, 23.819], [1.688, 8.308, 18.795], [7.044, 2.994, 22.43], [5.293, 5.481, 24.196], [5.299, 7.922, 24.247], [1.256, 10.539, 15.83], [5.3, 10.731, 24.192], [6.823, 9.722, 18.451], [9.158, 10.768, 16.595], [10.32, 7.322, 19.138], [3.62, 10.851, 20.085], [8.701, 1.481, 19.665], [0.191, 5.548, 20.038], [0.045, 5.522, 22.239], [0.043, 8.245, 22.434], [0.053, 10.773, 22.235], [5.351, 9.498, 20.656], [1.801, 10.728, 24.19], [0.669, 5.676, 16.564], [3.546, 5.522, 22.24], [3.6, 5.219, 20.168], [0.046, 2.996, 22.433], [6.862, 5.387, 19.922], [1.673, 9.638, 20.539], [3.546, 8.243, 22.436], [8.794, 5.481, 24.194], [1.783, 4.308, 20.652], [7.051, 8.241, 22.428], [2.169, 3.042, 17.928], [3.926, 5.572, 12.972], [5.07, 6.638, 20.125], [1.8, 2.67, 24.242], [3.549, 1.524, 23.817], [8.335, 10.413, 14.788], [8.792, 7.926, 24.254], [3.812, 3.752, 13.762], [3.658, 4.372, 18.375], [8.814, 4.744, 20.387], [3.552, 10.768, 22.235], [7.047, 6.775, 23.823], [8.795, 4.111, 22.721], [3.579, 9.356, 18.651], [9.086, 6.392, 16.565], [4.1, 6.414, 14.65], [6.515, 4.704, 18.128], [7.045, 1.526, 23.822], [8.796, 9.361, 22.718], [2.242, 6.711, 19.752], [1.794, 5.478, 24.195], [8.8, 10.734, 24.187], [7.32, 7.227, 19.092], [6.978, 10.9, 20.074], [1.796, 9.359, 22.718], [8.863, 9.599, 20.574], [2.317, 1.663, 19.425], [7.652, 6.619, 13.124], [5.294, 2.674, 24.249], [5.295, 4.113, 22.721], [5.299, 9.359, 22.72], [1.79, 7.92, 24.248], [7.047, 10.771, 22.238], [0.042, 6.774, 23.824], [5.442, 8.188, 18.99], [3.042, 2.106, 16.428], [1.797, 4.112, 22.719], [3.543, 6.773, 23.826], [5.307, 1.347, 19.634], [8.794, 2.674, 24.248], [7.048, 5.519, 22.24], [10.286, 10.855, 20.156], [5.33, 4.201, 20.669], [4.945, 10.188, 16.076], [7.265, 9.114, 15.762], [0.457, 6.376, 14.672], [1.648, 2.56, 14.592], [8.12, 0.954, 12.285], [8.316, 2.968, 17.29], [0.26, 9.939, 18.316], [0.41, 1.968, 17.453], [5.031, 7.352, 17.249], [9.958, 1.586, 13.948], [0.56, 4.572, 18.339], [10.134, 4.007, 15.7], [8.593, 8.266, 17.568], [5.357, 7.245, 11.964], [8.97, 5.287, 14.321], [8.31, 3.428, 12.87], [6.042, 2.837, 13.572], [2.249, 4.527, 16.174], [4.846, 0.936, 13.388], [1.279, 8.49, 14.485], [4.831, 5.283, 16.473], [1.471, 7.604, 16.904]]}, "run_times": ["melt and quench of 2 cells with the learned potential PET-MAD, 64 runs (166 atoms): 2,287 to 4,981 s each on 4 vCPUs (AMD EPYC, Intel Xeon).", "r²SCAN relaxation, 128 runs (166 atoms): 161 to 1,592 s each on 16 vCPUs (AMD EPYC, Intel Xeon).", "HSE06 single point, 4 runs (166 atoms): 442 to 631 s each on 16 vCPUs (AMD EPYC)."]}